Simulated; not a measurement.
{"formula": "Nd3ReO7", "space_group": "Cmcm", "property": "refractive index and optical absorption", "method": {"name": "r²SCAN by independent particles, moved to HSE06's gap, without excitons, local fields, phonons or spin–orbit coupling", "program": "our DFT code", "known_error": "We have no test on magnets or with 4f electrons held in the core, and in our tests on 54 other crystals with direct gaps over 1.2 eV, it missed the refractive index measured below the gap by 3% on average."}, "notes": ["Spin–orbit coupling, which is left out, may change the gap and this spectrum.", "Spin–orbit coupling, which is left out, may lower the onsets.", "The onsets share the error of HSE06's gap. In our one test on a magnet of a 4d or 5d metal HSE06's gap was about 2 eV wider than the measured one, and in 44 magnetic insulators of 3d metals it missed by 0.7 eV on average.", "Coordinates of k are in the reciprocal axes of the conventional cell.", "The remaining notes are on the crystal's structure and ground state.", "Nd is calculated as trivalent, with its 4f electrons held in the core, so their moment and levels are left out. Its PAW file is pslibrary's, regenerated with an added f projector that was set by agreement with VASP.", "r²SCAN can choose the wrong magnetic order, or give one to a crystal that really has none."], "caution": "Some of these results are doubtful; see the notes after them.", "structure": {"cell": {"a": 10.906, "b": 7.416, "c": 7.639}, "sites": [["Nd", "4a", 0, 0, 0], ["Nd", "8g", 0.221, 0.3059, 0.25], ["Re", "4b", 0, 0.5, 0], ["O", "4c", 0, 0.4222, 0.25], ["O", "8g", 0.1309, 0.0249, 0.25], ["O", "16h", 0.1253, 0.3154, 0.5383]], "relaxed_in": "r²SCAN", "starting_structure": "a measured one from the Crystallography Open Database"}, "values": {"refractive_index_at_long_wavelengths": 2.23, "electronic_permittivity": 4.96, "refractive_index_at_589_nm": 2.12, "refractive_index_at_589_nm_by_polarisation": {"along a": 1.8, "along b": 2.03, "along c": 2.47}, "birefringence_at_long_wavelengths": 0.083, "birefringence_at_589_nm": 0.67, "abbe_number": null, "onset_of_direct_absorption_at_1_per_μm_eV": 1.75, "onset_above_band_gap_eV": 0.13, "onset_of_direct_absorption_at_10_per_μm_eV": 2.82, "direct_absorption_at_589_nm_per_μm": 0.63, "efficiency_of_an_ideal_solar_cell_0.5_μm_thick_by_direct_absorption_percent": 18.2}, "ground_state": {"method": "r²SCAN", "program": "our DFT code", "energy_above_hull_meV_per_atom": 40, "magnetic_order_without_4f_moments": "antiferromagnetic"}, "notes_on_the_results": {"notes": ["Every transition is moved up by 1.21 eV, which makes the least direct gap 1.66 eV, as in HSE06. The band gap in HSE06 is 1.62 eV, and without phonons nothing is absorbed between the two.", "The transition across r²SCAN's least direct gap, at the zone-boundary point k = (0, 0, 0.5), is forbidden or nearly so: its Kane energy 2|p|²/m is under 0.01 eV. No transition at that point up to 3.0 eV higher has a mean Kane energy of 1 eV.", "Some polarisation reaches 1 per μm at 1.72 eV, and at 1.80 eV all of them do, a spread of 0.08 eV. By axis, it is first reached at 1.75 eV along a, 1.72 eV along b and 1.80 eV along c.", "Up to 9 eV, the mean ε₂, smoothed, has peaks of 1.3 at 1.9 eV, 3.6 at 3.0 eV and 4.0 at 5.8 eV.", "Light of 589 nm lies above the direct gap, so the index there is the real part of a complex one, which we haven't tested and which can change fast with the wavelength. The mean index rises by 0.1047 from 656 to 486 nm, for an Abbe number of 10.8, which doesn't count, since the crystal absorbs at or near those wavelengths.", "Sunlight (AM1.5G) offers 24.8 mA/cm² above the band gap of 1.62 eV, of which a film 500 nm thick on a mirror, with no reflection at its front, absorbs 15.1. With only the radiative loss of a perfect absorber with that gap, a film's efficiency would be 18.2%. That is as uncertain as the absorption near the edge.", "The shift exceeds the gap that it corrects, so the strength of the absorption near the edge is uncertain. Where that absorption is strong, the index is uncertain too, even at long wavelengths. In a magnet one shift for all transitions is crude, and those within an ion's own shell, which colour many such crystals, are missing. If p, d or f levels of Re form a band edge, spin–orbit coupling mixes them, which can brighten a weak or forbidden transition, though not one that parity forbids, and can shrink the spread between polarisations. The 4f electrons of Nd are held in the core, so every transition from or to them is missing, and the real crystal can absorb light below these onsets.", "HSE06 can hold up moments and open a false gap in a compound of a 4d or 5d metal that is really a metal, as many ruthenates and molybdates are.", "The remaining notes are on the crystal's structure and ground state.", "Without a U, the gap in r²SCAN of a compound with moments on an open d shell can be several times too narrow.", "The ground state leaves out spin–orbit coupling, which is strong on Re, and can change or remove the moments, and with them the order and any gap."]}, "run_times": {"this_property": ["Our DFT code, HSE06 single point with band energies (22 atoms, 36 k-points, bands at 3 k-points, spin-polarised): 7.5 min on 16 vCPUs (AMD EPYC).", "Our DFT code, r²SCAN single point with independent-particle optics, 2 runs (22 atoms, 128 k-points, spin-polarised): 36 s (1 k-point for the optics, 66 empty bands) and 12 min (107 empty bands) on 16 vCPUs (AMD EPYC).", "Together these used 5.4 vCPU-hours."]}}